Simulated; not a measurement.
{"formula": "Ti4Co3Rh", "space_group": "R-3m", "property": "plasma frequency and Fermi velocity", "method": {"name": "r²SCAN", "program": "The DFT code and BoltzTraP2 26.3.1", "known_error": "In our tests on 28 metals, its plasma frequencies missed the measured ones by 13% in the median and were mostly too high, most of all in the magnets Fe and FeSn, at 1.7 and 2.6 times the measured."}, "notes": ["BoltzTraP2 interpolated the bands from 213 irreducible k-points. The sums over the Fermi surface are at 300 K, without spin–orbit coupling. The plasma frequency is Drude's, unscreened. All electrons are taken to have one mean free path λ, which isn't calculated. Correlations that make electrons heavier are left out.", "These are the figures of the magnetic order that is given, and can change much with that order.", "The remaining notes are on the crystal's structure and ground state.", "r²SCAN puts the magnetic metals Cr, Fe and Co too low in energy beside many of their compounds, so one that has been made can seem unstable, most of all where that element is among its competing phases.", "r²SCAN can give a metal moments that are too large, or that the real one lacks, and can choose the wrong order."], "values": {"plasma_frequency_eV": 3.64, "rms_fermi_velocity_1e5_m_per_s": 3.22, "resistivity_times_mean_free_path_1e-16_ohm_m2": 13.2, "lowest_plasma_frequency_eV": 3.58, "highest_plasma_frequency_eV": 3.76, "resistivity_times_mean_free_path_along_best_axis_1e-16_ohm_m2": 12.4, "resistivity_times_mean_free_path_along_worst_axis_1e-16_ohm_m2": 13.6, "spin_polarisation_of_current_percent": 20}, "structure": {"cell": {"a": 4.266, "c": 20.938}, "sites": [["Ti", "6c", 0, 0, 0.1226], ["Ti", "6c", 0, 0, 0.3725], ["Co", "3a", 0, 0, 0], ["Co", "6c", 0, 0, 0.2502], ["Rh", "3b", 0, 0, 0.5]], "relaxed_in": "r²SCAN", "starting_structure": "a calculated one from the Alexandria database"}, "ground_state": {"method": "r²SCAN", "program": "dft", "energy_above_hull_meV_per_atom": 3, "magnetic_order": "ferromagnetic"}, "notes_on_the_results": {"notes": ["The plasma frequency is 3.58 eV in the ab plane and 3.76 along c, with a root mean square of 3.64.", "The resistivity times λ is 13.6 × 10⁻¹⁶ Ω m² in the ab plane and 12.4 along c, with a harmonic mean of 13.2.", "The mean plasma frequency is 2.82 eV for the majority spin and 2.30 eV for the minority spin, which add in squares. In these sums the two spins have 0.57 and 0.11 states per eV and atom, with root-mean-square velocities of 2.72 and 5.06 × 10⁵ m/s. With one relaxation time, the current's spin polarisation is 20%, in favour of the majority spin."]}, "run_times": {"this_property": ["r²SCAN single point with band energies, 3 runs (8 atoms, 864 k-points, spin-polarised): from 13 s (bands at 98 k-points) to 24 s (bands at 320 k-points) on 16 vCPUs (AMD EPYC), summing to 50 s.", "BoltzTraP2, band interpolation and Boltzmann transport, 2 runs (8 atoms, 12 bands): 6 s (98 irreducible k-points) and 8 s (213 irreducible k-points) on 4 vCPUs (AMD EPYC).", "Together these used 14 vCPU-minutes."]}}